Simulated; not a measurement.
{"material": "amorphous SiO₂/largely crystalline HfO₂ with an oxide layer of 75% Ga and 25% Nb", "family": "dipole layers between amorphous silica and largely crystalline hafnia", "design": {"dopant": "Nb", "codopant": "Ga", "share": 75}, "added_cations_1e14_per_cm2": {"Ga": 5.44, "Nb": 1.81}, "method": "Learned potentials made this structure. NEP89 quenched the two films, and PET-MAD relaxed them, and then, with every mass set to 25 u, melted the middle of the stack at 5000 K, held it at 3200 K for 4.5 ps, cooled it to 1400 K in 9 ps and then to 100 K, and relaxed it. r²SCAN at 500 eV (PAW, Γ point, dipole correction) then relaxed it for up to 12 steps, towards 0.12 eV/Å. Atoms tagged 0 stayed where the potentials put them, and those tagged 2 moved as one body. The undoped stacks' and crystalline oxides' values were calculated beforehand in the DFT code, with the same PAW files. A threshold shift is the vacuum step of a blank, which is the same stack with a layer of HfO₂, less this stack's.", "check_against_measurements": "This method missed its check: for six elements, differences between mean shifts were 0.32 V off, where 0.25 was allowed and predicting no change gives 0.44. That supports a large change's direction, and not its size. The other quantities are unchecked. No measured shift was compared for Ga. No measured shift was compared for Nb.", "limits": "There is no silicon channel, gate metal or fixed charge, and the layer was put at the interface by hand. The potentials have no explicit long-range electrostatics. PET-MAD's energies favour large dipoles more than r²SCAN's do, so it probably exaggerates differences between layers. The slab's free faces can set its gap. The melt's height is fixed by an assumed volume for each oxide, which the added thickness mostly repeats.", "note": "This is one small glass. Its step scatters from glass to glass by 0.6 to 1.2 V, depending on the layer, so only the mean of many is a prediction. A state's shares are as the DFT code divides it among the atoms, and another division would give other shares.", "zero_of_the_shifts": "The blank only adds HfO₂ to HfO₂, which should shift nothing, yet its vacuum step lies 0.26 ± 0.05 V from that of the stack with no layer, for an unknown cause. So the zero of these shifts is unsure by about that much, and those from the blank were mostly more negative than the measured ones.", "threshold_shift_of_all_cells_V": {"mean": 0.107, "standard_error": 0.062, "cells": 126, "mean_from_the_stack_with_no_layer": 0.369}, "r2SCAN": {"vacuum_step_hafnia_less_silica_eV": -0.475, "slab_gap_eV": 3.541, "highest_filled_state_shares": {"Si": 0.0, "O": 0.95, "Hf": 0.04, "Ga": 0.0, "Nb": 0.0}, "lowest_empty_state_shares": {"Si": 0.04, "O": 0.5, "Hf": 0.06, "Ga": 0.21, "Nb": 0.19}, "threshold_shift_V": -0.921, "largest_force_left_eV_per_angstrom": 0.053, "dopants": {"Ga": {"effective_coordination_number": 3.84, "oxygen_bond_angstrom": 1.856, "share_of_its_oxygens_on_Si": 0.36, "share_of_its_oxygens_on_Hf": 0.5}, "Nb": {"effective_coordination_number": 4.28, "oxygen_bond_angstrom": 1.889, "share_of_its_oxygens_on_Si": 0.2, "share_of_its_oxygens_on_Hf": 0.5}}, "Si_O_Si_bridges": 44, "oxygens_on_one_Si": 8, "O_O_bonds": 0}, "structure_from_the_learned_potentials": {"cell_angstrom": [10.5, 10.5, 29.0], "elements": "Si O O Si O O O O O O O O O O Si O O O O Si O Si O Si O O O Si O O Si O Si Si O O O O O Si O O Si Si Si Si Si O O O O O O Si Si O O O Si Si Si Si O O O O O O Si Si O O O O Hf O O Hf Hf O O Hf O O O O O Hf Hf O O Hf Hf O O Hf O O O O O Hf O O O Hf Hf Hf O O Hf O O O Hf O O O O O O O O Hf O Hf Hf Hf Hf O O O O O O O O Hf Hf Hf Hf O O O O Ga O Nb Ga Ga O Ga O O O O Nb O O O Ga O O O Ga O", "tags": "1001111100110100100000001010110110011001000101000001100100111100111110012212212222211111122211212111212122211212122211221122112121112212122211111111111111111111111111", "positions_angstrom": [[5.558, 5.19, 9.939], [6.033, 1.217, 6.364], [3.886, 8.082, 8.68], [3.211, 3.521, 10.864], [3.608, 6.121, 13.018], [1.131, 6.578, 12.149], [10.23, 0.333, 9.884], [7.084, 4.888, 10.278], [4.447, 2.524, 8.091], [1.002, 2.716, 5.328], [2.543, 1.126, 14.222], [7.235, 2.442, 11.407], [8.086, 0.843, 8.05], [1.641, 7.51, 9.86], [3.244, 1.565, 8.62], [6.092, 9.52, 7.896], [2.359, 4.867, 10.601], [9.304, 9.105, 8.099], [6.905, 5.936, 6.093], [1.547, 9.244, 5.931], [5.449, 5.414, 8.343], [9.769, 4.477, 8.56], [0.288, 3.91, 7.46], [2.596, 6.413, 6.054], [6.482, 10.361, 12.396], [10.462, 9.365, 5.652], [7.844, 9.81, 10.151], [6.982, 0.121, 7.066], [3.034, 2.909, 12.347], [4.713, 3.917, 10.485], [2.14, 1.703, 5.942], [8.772, 4.441, 12.14], [4.992, 6.751, 12.429], [4.805, 9.402, 8.867], [7.857, 9.764, 5.998], [9.036, 3.405, 9.562], [2.128, 7.72, 14.621], [8.753, 5.523, 7.87], [1.642, 5.239, 5.456], [2.614, 1.359, 12.636], [5.622, 3.816, 6.192], [9.032, 7.354, 6.035], [8.516, 5.862, 6.306], [7.915, 9.747, 11.753], [4.952, 2.414, 6.54], [0.028, 0.111, 11.493], [9.152, 8.893, 6.464], [4.192, 6.049, 6.035], [2.104, 0.169, 5.39], [2.278, 7.878, 5.349], [9.487, 4.816, 5.445], [2.761, 2.206, 10.0], [0.498, 9.128, 11.917], [5.515, 5.344, 6.707], [2.284, 7.912, 8.432], [5.231, 9.489, 10.39], [2.138, 6.531, 7.609], [2.01, 1.713, 7.578], [8.912, 10.344, 9.058], [2.143, 6.46, 13.582], [1.283, 6.062, 10.527], [8.057, 3.73, 10.871], [3.814, 0.082, 8.458], [1.738, 9.137, 7.535], [0.047, 5.449, 9.7], [9.066, 0.302, 12.216], [5.08, 6.479, 10.823], [3.751, 0.282, 12.095], [4.97, 9.759, 11.931], [0.465, 4.179, 5.87], [3.65, 2.209, 5.593], [4.816, 8.361, 12.698], [7.263, 10.086, 23.606], [2.015, 3.075, 23.624], [7.617, 8.537, 19.478], [2.015, 10.079, 23.611], [4.458, 6.572, 23.672], [4.85, 6.548, 18.501], [5.887, 3.075, 22.132], [9.702, 3.079, 23.67], [7.262, 3.082, 23.6], [0.642, 10.08, 22.14], [9.704, 6.582, 23.663], [3.974, 2.604, 16.443], [8.759, 10.31, 19.826], [0.896, 9.848, 20.053], [3.703, 4.924, 18.054], [4.875, 3.232, 18.18], [7.554, 4.819, 19.592], [2.015, 6.582, 23.622], [4.458, 3.07, 23.667], [0.644, 3.081, 22.149], [2.254, 4.771, 19.562], [8.836, 4.887, 17.88], [10.027, 4.83, 21.854], [5.061, 9.9, 17.875], [2.051, 8.327, 21.66], [10.329, 3.552, 16.128], [8.59, 2.864, 19.369], [3.403, 10.133, 19.294], [7.299, 8.329, 21.655], [10.1, 6.582, 18.346], [10.026, 8.331, 21.848], [0.88, 6.729, 19.913], [2.054, 4.832, 21.667], [8.557, 8.33, 23.237], [3.307, 1.322, 23.245], [7.202, 1.246, 19.521], [1.459, 5.162, 14.274], [7.301, 4.837, 21.651], [2.32, 8.393, 19.51], [4.458, 10.072, 23.67], [6.106, 6.383, 20.057], [9.704, 10.08, 23.663], [8.554, 1.33, 23.234], [7.298, 1.33, 21.648], [10.419, 6.504, 16.3], [7.98, 1.498, 14.387], [10.026, 1.333, 21.85], [4.771, 1.323, 21.848], [6.142, 8.121, 18.088], [3.4, 6.66, 19.891], [4.776, 4.826, 21.857], [3.307, 8.322, 23.246], [6.134, 3.232, 19.936], [7.617, 1.077, 16.232], [8.554, 4.83, 23.237], [10.232, 10.175, 18.422], [5.888, 10.076, 22.137], [0.773, 3.305, 20.068], [6.122, 9.958, 20.064], [3.382, 10.15, 16.327], [2.051, 1.334, 21.66], [4.774, 8.324, 21.854], [8.593, 6.599, 19.731], [7.264, 6.581, 23.616], [6.856, 2.76, 16.912], [0.645, 6.58, 22.145], [5.893, 6.576, 22.142], [3.31, 4.823, 23.25], [10.32, 3.01, 18.244], [8.238, 8.259, 12.243], [6.236, 5.028, 17.842], [3.305, 2.904, 19.484], [6.228, 6.115, 13.211], [7.936, 5.619, 13.257], [9.496, 6.525, 13.742], [10.285, 5.115, 15.191], [2.435, 8.552, 16.282], [6.852, 1.759, 13.033], [9.381, 1.181, 17.272], [10.011, 7.791, 12.57], [5.722, 0.197, 15.939], [5.295, 1.308, 18.525], [1.157, 1.137, 11.976], [7.206, 10.373, 17.881], [4.152, 1.22, 15.288], [9.171, 8.415, 18.09], [1.169, 8.634, 17.704], [8.187, 4.842, 14.991], [7.532, 4.43, 16.606], [5.229, 1.897, 13.905], [1.08, 1.347, 18.416], [0.891, 4.846, 18.132], [2.447, 1.242, 19.7], [3.648, 7.99, 17.652]]}, "structure_after_r2SCAN": {"cell_angstrom": [10.5, 10.5, 29.0], "elements": "Si O O Si O O O O O O O O O O Si O O O O Si O Si O Si O O O Si O O Si O Si Si O O O O O Si O O Si Si Si Si Si O O O O O O Si Si O O O Si Si Si Si O O O O O O Si Si O O O O Hf O O Hf Hf O O Hf O O O O O Hf Hf O O Hf Hf O O Hf O O O O O Hf O O O Hf Hf Hf O O Hf O O O Hf O O O O O O O O Hf O Hf Hf Hf Hf O O O O O O O O Hf Hf Hf Hf O O O O Ga O Nb Ga Ga O Ga O O O O Nb O O O Ga O O O Ga O", "tags": "1001111100110100100000001010110110011001000101000001100100111100111110012212212222211111122211212111212122211212122211221122112121112212122211111111111111111111111111", "positions_angstrom": [[5.56, 5.196, 9.942], [6.033, 1.217, 6.364], [3.886, 8.082, 8.68], [3.21, 3.519, 10.867], [3.604, 6.115, 12.986], [1.129, 6.569, 12.128], [10.236, 0.334, 9.878], [7.086, 4.891, 10.271], [4.447, 2.524, 8.091], [1.002, 2.716, 5.328], [2.564, 1.09, 14.215], [7.252, 2.448, 11.406], [8.086, 0.843, 8.05], [1.642, 7.508, 9.856], [3.244, 1.565, 8.62], [6.092, 9.52, 7.896], [2.352, 4.856, 10.585], [9.304, 9.105, 8.099], [6.905, 5.936, 6.093], [1.547, 9.244, 5.931], [5.449, 5.414, 8.343], [9.769, 4.477, 8.56], [0.288, 3.91, 7.46], [2.596, 6.413, 6.054], [6.494, 10.349, 12.376], [10.462, 9.365, 5.652], [7.851, 9.81, 10.142], [6.982, 0.121, 7.066], [3.034, 2.906, 12.348], [4.713, 3.927, 10.493], [2.14, 1.703, 5.942], [8.772, 4.466, 12.139], [4.99, 6.758, 12.423], [4.805, 9.402, 8.867], [7.857, 9.764, 5.998], [9.041, 3.409, 9.564], [2.114, 7.681, 14.598], [8.753, 5.523, 7.87], [1.642, 5.239, 5.456], [2.627, 1.352, 12.639], [5.622, 3.816, 6.192], [9.032, 7.354, 6.035], [8.516, 5.862, 6.306], [7.923, 9.741, 11.743], [4.952, 2.414, 6.54], [0.039, 0.105, 11.487], [9.152, 8.893, 6.464], [4.192, 6.049, 6.035], [2.104, 0.169, 5.39], [2.278, 7.878, 5.349], [9.487, 4.816, 5.445], [2.769, 2.207, 9.997], [0.495, 9.118, 11.909], [5.515, 5.344, 6.707], [2.284, 7.912, 8.432], [5.24, 9.48, 10.383], [2.138, 6.531, 7.609], [2.01, 1.713, 7.578], [8.917, 10.347, 9.057], [2.135, 6.428, 13.56], [1.282, 6.056, 10.517], [8.064, 3.743, 10.874], [3.814, 0.082, 8.458], [1.738, 9.137, 7.535], [0.042, 5.46, 9.687], [9.075, 0.295, 12.2], [5.089, 6.492, 10.815], [3.765, 0.289, 12.07], [4.981, 9.761, 11.922], [0.465, 4.179, 5.87], [3.65, 2.209, 5.593], [4.816, 8.367, 12.693], [7.304, 9.985, 23.58], [2.056, 2.974, 23.597], [7.657, 8.438, 19.453], [2.056, 9.978, 23.585], [4.499, 6.47, 23.646], [4.883, 6.457, 18.472], [5.928, 2.974, 22.106], [9.743, 2.977, 23.643], [7.303, 2.981, 23.573], [0.683, 9.979, 22.113], [9.745, 6.481, 23.637], [4.018, 2.534, 16.428], [8.797, 10.219, 19.788], [0.931, 9.739, 20.024], [3.742, 4.825, 18.056], [4.913, 3.133, 18.169], [7.587, 4.734, 19.572], [2.056, 6.481, 23.596], [4.499, 2.968, 23.641], [0.685, 2.98, 22.122], [2.288, 4.681, 19.539], [8.863, 4.807, 17.853], [10.068, 4.728, 21.828], [5.111, 9.813, 17.84], [2.092, 8.226, 21.633], [10.354, 3.478, 16.092], [8.637, 2.776, 19.347], [3.44, 10.04, 19.27], [7.34, 8.228, 21.628], [10.14, 6.486, 18.324], [10.067, 8.23, 21.822], [0.93, 6.63, 19.88], [2.095, 4.731, 21.64], [8.598, 8.229, 23.21], [3.348, 1.221, 23.218], [7.25, 1.153, 19.501], [1.468, 5.109, 14.216], [7.342, 4.736, 21.624], [2.362, 8.298, 19.494], [4.499, 9.971, 23.644], [6.148, 6.285, 20.023], [9.745, 9.979, 23.636], [8.595, 1.229, 23.207], [7.339, 1.229, 21.622], [10.462, 6.393, 16.275], [8.007, 1.441, 14.364], [10.067, 1.232, 21.823], [4.812, 1.222, 21.822], [6.184, 8.03, 18.064], [3.455, 6.581, 19.868], [4.817, 4.725, 21.831], [3.348, 8.22, 23.219], [6.176, 3.137, 19.914], [7.67, 0.983, 16.215], [8.595, 4.728, 23.21], [10.273, 10.074, 18.399], [5.929, 9.974, 22.111], [0.82, 3.2, 20.037], [6.169, 9.861, 20.03], [3.429, 10.072, 16.279], [2.092, 1.233, 21.634], [4.816, 8.222, 21.828], [8.647, 6.498, 19.718], [7.305, 6.48, 23.59], [6.916, 2.662, 16.896], [0.686, 6.479, 22.119], [5.934, 6.475, 22.116], [3.351, 4.722, 23.224], [10.362, 2.905, 18.224], [8.244, 8.251, 12.22], [6.266, 4.933, 17.812], [3.345, 2.802, 19.464], [6.223, 6.126, 13.215], [7.935, 5.628, 13.279], [9.499, 6.53, 13.751], [10.294, 5.025, 15.149], [2.467, 8.488, 16.267], [6.878, 1.758, 13.032], [9.431, 1.091, 17.25], [10.009, 7.782, 12.571], [5.764, 0.132, 15.904], [5.347, 1.21, 18.497], [1.171, 1.125, 11.968], [7.247, 10.278, 17.843], [4.192, 1.158, 15.271], [9.205, 8.316, 18.067], [1.206, 8.54, 17.678], [8.192, 4.789, 14.97], [7.571, 4.339, 16.593], [5.249, 1.862, 13.882], [1.124, 1.246, 18.403], [0.924, 4.748, 18.114], [2.487, 1.149, 19.688], [3.687, 7.906, 17.612]]}, "run_times": ["melt and quench of 2 cells with the learned potential PET-MAD, 64 runs (166 atoms): 2,062 to 4,913 s each on 4 vCPUs (AMD EPYC, Intel Xeon).", "r²SCAN relaxation, 128 runs (166 atoms): 105 to 1,262 s each on 16 vCPUs (AMD EPYC, Intel Xeon).", "HSE06 single point, 4 runs (166 atoms): 441 to 734 s each on 16 vCPUs (AMD EPYC)."]}